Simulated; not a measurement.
{"formula": "Cs3CoCl5", "space_group": "I4/mcm", "property": "surface energy and band edges", "of": {"face": "(1 0 0)", "termination": "Cs, with 2 Cl at 0.16 Å beneath it as cut"}, "method": {"name": "r²SCAN+U+rVV10 (U = 2.3 eV on Co) on a slab, with HSE06 for the band edges that are marked so", "program": "dft", "known_error": "Magnets with a gap are untested, and on ten faces of other crystals ionisation energies were on average 0.8 eV too low in r²SCAN and 0.4 eV off in HSE06, and up to 1.7 and 1.1 too low. No slab in those tests had a U."}, "notes": ["The slab was started in the crystal's magnetic order, and no other was tried at the face.", "The band edges are the crystal's own, and leave out the face's states in the gap.", "The moments are sizes, for each element's outermost atoms, however deep those lie. Each is within a sphere whose radius is about 0.4 of its atom's shortest bond, so a change in that bond at the face changes the value by that alone.", "The cut breaks 15.2 Cs–Cl (3.40 to 3.74 Å) bonds per nm², for the two new faces together.", "In the slab's middle, the orbitals that have a U started from the crystal's own filling. Near its faces they went on from a thinner slab's, which had started from that too. The free atoms were slightly shaken. The outer ions' other fillings weren't searched, and one may lie lower.", "The slab is bare and stoichiometric. A learned potential (PET-OMat) chose its cut and starting positions, from which r²SCAN+U+rVV10 relaxed it, with its middle held. A reconstruction may have been missed.", "The remaining notes are on the crystal's structure and ground state.", "In our tests on five chlorides and bromides, the gap in r²SCAN with a U was up to 1.5 eV too narrow.", "r²SCAN+U+rVV10 can choose the wrong magnetic order, or give one to a crystal that really has none."], "caution": "Some of these results are doubtful; see the notes after them.", "structure": {"cell": {"a": 9.081, "c": 14.465}, "sites": [["Cs", "4a", 0, 0, 0.25], ["Cs", "8h", 0.1609, 0.6609, 0], ["Co", "4b", 0, 0.5, 0.25], ["Cl", "4c", 0, 0, 0], ["Cl", "16l", 0.1429, 0.6429, 0.3423]], "relaxed_in": "r²SCAN+U+rVV10 (U = 2.3 eV on Co)", "starting_structure": "a measured one from the Crystallography Open Database", "slab": {"atoms": 90, "thickness_A": 22.7, "surface_cell": {"a": 9.08, "b": 14.46, "gamma": 90.0}}}, "values": {"surface_energy_J_per_m2": 0.23, "ionisation_energy_eV": 6.08, "electron_affinity_eV": 2.49, "ionisation_energy_hse06_eV": 6.61, "electron_affinity_hse06_eV": 1.97, "gap_at_face_eV": 3.45, "filled_surface_states_above_valence_top_eV": 0.14, "tensile_surface_stress_averaged_over_directions_N_per_m": 0.2, "outer_atoms_move_out_from_slab_middle_A": {"Cs": 0.03}, "moment_within_spheres_of_topmost_atoms_μB": {"Co": 2.57}, "their_moment_within_spheres_in_the_crystal_μB": {"Co": 2.57}}, "ground_state": {"method": "r²SCAN+U+rVV10", "program": "dft", "energy_above_hull_meV_per_atom": 0, "magnetic_order": "ferromagnetic", "kind_of_order_is_decided_in_this_method": false}, "notes_on_the_results": {"notes": ["In HSE06 the crystal and the slab may have their open shells in different states, so its band edges are less sure.", "The remaining notes are on the crystal's structure and ground state.", "The magnetic order is undecided, since the lowest states are too close to rank with confidence.", "The gap depends on the order: in r²SCAN+U+rVV10 and on the same k-points, another state, with opposed spins and no net moment, has a gap that is 0.09 eV wider."]}, "run_times": {"this_property": ["The learned potential PET-OMat, first guess at the structure, which DFT may not use (18 atoms): 10 s on 4 vCPUs (AMD EPYC).", "The learned potential PET-OMat, screening and relaxations of candidate slabs, 3 runs (at most 96 atoms): from 58 s (1 face) to 4.8 min (13 faces) on 16 vCPUs, summing to 8.2 min.", "r²SCAN+U+rVV10 relaxation in a fixed cell, 11 runs (spin-polarised): from 40 s (18 atoms, 36 k-points, 4 steps) to 4.6 min (90 atoms, 4 k-points, cell with vacuum, 5 steps) on 16 vCPUs (AMD EPYC), summing to 22 min.", "r²SCAN+U+rVV10 single point, 16 runs (spin-polarised): from 13 s (18 atoms, 36 k-points) to 4.3 min (108 atoms, 6 k-points, cell with vacuum) on 16 vCPUs, summing to 24 min.", "r²SCAN+U+rVV10 single point with band energies, 4 runs (bands at 14 k-points, spin-polarised, cell with vacuum): from 3.6 min (54 atoms, 9 k-points) to 14 min (108 atoms, 6 k-points) on 16 vCPUs, summing to 32 min.", "r²SCAN+U+rVV10 single point with band energies, 2 runs (18 atoms, bands at 1 k-point, spin-polarised): 29 s (2×2×2 k-mesh) and 33 s (16 k-points) on 4 vCPUs (Intel Xeon).", "HSE06 single point with band energies (18 atoms, 2×2×2 k-mesh, bands at 1 k-point, spin-polarised): 29 s on 16 vCPUs (AMD EPYC).", "HSE06 single point, 2 runs (2 k-points, spin-polarised, cell with vacuum): 34 min (54 atoms) and 78 min (72 atoms) on 32 vCPUs.", "HSE06 single point, unfinished, 2 runs (36 atoms, 4 k-points, spin-polarised, cell with vacuum): 5.0 to 13 h each on 16 vCPUs (AMD EPYC).", "Together these used 363 vCPU-hours.", "These runs were for 4 cuts of its faces together."]}}